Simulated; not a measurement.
{"step": "Ir(EtCp)(chd)* + O* → Ir(cyclo[CH2CHCHCHCHCH])(EtCp)* + OH*", "covered_by": "O*, 12 in the cell, or 7.4 a nm²", "abbreviations": {"EtCp": "ethylcyclopentadienyl, C7H9", "chd": "1,3-cyclohexadiene, C6H8"}, "face": "Ir(111)", "about": "Part of a network of reactions for the thermal atomic layer deposition of Ir on itself. The slab was cut from the crystal at rev-vdW-DF2's lattice (a = 3.859 Å), and is 11.1 Å thick, with its lowest 67% of atoms held. In rev-vdW-DF2's tests of this slab with Cl, CO and an adatom, a finer k-mesh than the energies' moved an energy of adsorption by up to 0.02 eV (1.0%), a wider cell (where the site was the same) by 0.05 eV (2.3%), and more held layers by 0.06 eV (2.9%), where the percentages are of those energies' mean size.", "method": "Plane-wave PAW DFT in our DFT code. rev-vdW-DF2 made the structures and vibrations, from starts that learned potentials proposed, and r²SCAN+rVV10, optB88-vdW and RPBE are single points on those structures. optB88-vdW is close kin to rev-vdW-DF2, so their agreement shows little. RPBE has no dispersion, so it binds large fragments too weakly, to the slab and to each other. A star marks what is adsorbed. Energies are electronic, with no zero-point energy unless they say so. PET-MAD ran with D3 dispersion. The slab is Ir150, with its lowest 100 atoms held, in a cell of 1.61 nm² by 32.5 Å, with a dipole correction. Its k-mesh is 2×2 shifted for structures and 3×3 shifted for energies, which are extrapolated from a Gaussian smearing of 0.2 eV. Each energy had a search for lower electronic states. rev-vdW-DF2's also tested for a magnet, and the other methods have spin only where it found one. In a bond or a structure the slab's atoms are marked (s) and the layer's (l), and z is from the slab's highest atom under the layer alone. Atoms count as bonded within 1.22 times the sum of their covalent radii plus 0.1 Å, and hollows of different stacking aren't told apart. Wavenumbers are with the slab held still, so by the reduced mass the stretch of a bond to one of its atoms is too low, by up to about half where that atom is much the lighter. The layer is held still too, so the stretch of a heavy atom's bond to one of its light atoms can be several times too low. The layer's copies are spectators, and whatever the equation names is added to them. Every structure has that same count, which stay whole on the slab but are arranged anew, and its energy is taken against the layer alone, as its own search arranged it, which needn't be the lowest way. What is added can squeeze the spectators into the rest of a small cell, which can cost more than on a wide face at this coverage. Only a metal atom that is added, bare or in a complex, may bond to spectators, and not if one of its ligands is their like. Any other bond to one counts as another species, and so as another step. Whether such a layer would form, or last at a process's temperature, isn't tested here. Each reactant and product is at its lowest found, in a cell of its own with the whole layer. But Ir(EtCp)(chd)* was sought by landing the free molecule, so a lower form may lie behind a barrier. A path may pass through such a form, and the values still count from the given one.", "the_layer_alone_in_rev-vdW-DF2": {"copies_by_their_bonds": {"O to 3 Ir": 12}}, "search": "The learned potential PET-MAD began 18 scans and 40 guesses with the bonds half made, tried tops in 112 further arrangements of the spectators, and refined the lowest. A further search put DFT's top on the clean face among the spectators. DFT tried only the lowest few paths, and a lower one may exist. Moves between sites, of the spectators too, are taken to be faster than the step.", "known_errors": ["Against 15 barriers of small molecules on Ru, Rh, Ir and NiAl, derived from measurements (three are those of functionals that match molecular beams, one of them RPBE), the mean absolute error was 0.41 eV (46% of the mean size) in rev-vdW-DF2, 0.50 (55%) in r²SCAN+rVV10, 0.35 (39%) in optB88-vdW and 0.16 (18%) in RPBE. On average rev-vdW-DF2 put the 7 from the gas 0.56 eV (77%) too low, the 5 splittings on the surface 0.29 eV (31%) too low and the 3 recombinations 0.28 eV (22%) too high. In rev-vdW-DF2, 29 differences between them of over 0.2 eV (0.87 on average) were 58% off, and 86% had the right sign. So rev-vdW-DF2 missed our pass mark (0.2 eV and 25%, with differences under 50% off and 85% right in sign). RPBE met it. Trends between faces are barely tested. No measured case had a halogen, a precursor or a large ligand, or was on Mo or a silicide.", "In all 26 whole reactions that were checked against tabulated enthalpies (of metal halides, carbonyls and RuO₄), all four methods put the way from the gaseous precursor to the film too far uphill, by a mean 1.6 to 1.9 eV a molecule (47% to 57% of the mean size). Their spread doesn't show this error, and how it's shared among the steps is unknown.", "That check is of clean faces. Among spectators only two values were checked, water's binding among O on Ru and CO's barrier to burning among O on Rh (with 0.44 of a layer, against the measured 0.5), and the mean absolute error was 0.18 eV (20% of the mean size) in rev-vdW-DF2, 0.33 (37%) in r²SCAN+rVV10, 0.18 (21%) in optB88-vdW and 0.27 (30%) in RPBE. These are too few for a pass.", "A lower arrangement may exist. A fragment that is no step's reactant has seldom had such a start.", "Of 161 random states and tops on covered faces, a search twice as long from another seed found one lower by over 0.1 eV for 29 (18%), by 1.12 eV at most, and only a higher one for 25. It found one for 1 of the 2 that had none.", "In 14 random cases with no spin in the narrower cells, VASP's r²SCAN+rVV10 gave the saddles' heights over their two ends within 0.008 eV of this program's on average (1.0% of their mean size), and 0.04 eV at worst."], "outcome": "The top is a saddle that was converged on DFT's forces, with a negative curvature along its mode. DFT relaxations from its two sides gave the structures before and after it. Those could stop at 0.05 eV/Å, so either may be a shelf and no true minimum.", "top_above_the_reactants_eV": {"covered": {"rev-vdW-DF2": 0.89, "r²SCAN+rVV10": 1.06, "optB88-vdW": 0.87, "RPBE": 0.8, "range": "0.26 eV, 29% of their mean size (0.19 eV without RPBE)"}, "clean": {"rev-vdW-DF2": 1.29, "r²SCAN+rVV10": 1.52, "optB88-vdW": 1.26, "RPBE": 0.86}}, "rise_of_the_top_from_the_clean_face_eV": {"rev-vdW-DF2": 0.39, "r²SCAN+rVV10": 0.54, "optB88-vdW": 0.27, "RPBE": 0.3, "range": "0.27 eV, 72% of their mean size (0.27 eV without RPBE)", "signs": "agree"}, "rates": {"about": "By transition-state theory, at kT/h over the highest in free energy of the top and the two sides, with no tunnelling, diffusion or count of equivalent paths. Where two fragments meet, a constant is per site, and is to be multiplied by both coverages. The adsorbate's atoms vibrate harmonically on a rigid slab, with imaginary modes and those under 50 cm⁻¹ raised to that, which understates the entropy of what is loosely bound. They leave out the layer's own vibrations and the entropy of its arrangements. The products apart have no energy here, so no rise to them is counted.", "°C": [200, 300, 400], "forward": {"rev-vdW-DF2_zero_point_change_to_the_top_eV": -0.09, "rev-vdW-DF2_prefactor_over_the_top_at_300_°C_per_s": "3.9e+12", "log10_rate_constant_per_s": {"rev-vdW-DF2": [4.1, 5.6, 6.7], "r²SCAN+rVV10": [2.2, 4.0, 5.3], "optB88-vdW": [4.3, 5.8, 6.8], "RPBE": [4.9, 6.3, 7.3], "range": [2.7, 2.3, 2.0], "range_without_RPBE": [2.1, 1.8, 1.5]}}}, "in_rev-vdW-DF2": {"apart": {"Ir(EtCp)(chd)*": "no bond to the slab", "O*": "O to 3 Ir"}, "along_the_path": {"before": {"eV_against_the_top_on_the_structures_mesh": -0.08, "parting_C27–H29_Å": 1.11, "forming_H29–O32_Å": 2.08, "bonded": "O to 1 Ir"}, "top": {"eV_against_the_top_on_the_structures_mesh": 0.0, "parting_C27–H29_Å": 1.2, "forming_H29–O32_Å": 1.5, "bonded": "O to 1 Ir"}, "after": {"eV_against_the_top_on_the_structures_mesh": -1.71, "parting_C27–H29_Å": 3.42, "forming_H29–O32_Å": 0.98, "bonded": "O to 1 Ir"}}, "at_the_top": {"bonds_to_the_slab_Å": {"O32–Ir(s)": [1.83]}, "own_bonds_Å": {"C2–C6": 1.53, "Ir1–C9": 2.27, "C6–C9": 1.5, "Ir1–C10": 2.22, "C9–C10": 1.44, "Ir1–C12": 2.2, "C10–C12": 1.44, "Ir1–C14": 2.21, "C12–C14": 1.43, "Ir1–C16": 2.21, "C9–C16": 1.44, "C14–C16": 1.44, "Ir1–C18": 2.16, "Ir1–C20": 2.15, "C18–C20": 1.44, "Ir1–C22": 2.19, "C20–C22": 1.43, "C22–C24": 1.52, "C24–C27": 1.54, "C27–H29": 1.2, "Ir1–C30": 2.17, "C18–C30": 1.43, "C27–C30": 1.48}, "bader_charge_e": 0.1, "bader_charges_e": {"Ir1": 0.56, "C2": 0.03, "C6": 0.07, "C9": -0.05, "C10": -0.09, "C12": -0.1, "C14": -0.09, "C16": -0.1, "C18": -0.08, "C20": -0.09, "C22": -0.09, "C24": 0.07, "C27": -0.06, "C30": -0.1, "O32": -0.67}, "work_function_eV": {"the_layer_alone": 6.26, "with_it": 4.52}, "wavenumbers_cm-1": "229i 21 29 43 51 56 62 82 98 124 131 139 158 210 218 224 250 329 336 353 380 396 423 445 514 542 560 572 583 598 624 759 785 810 813 823 829 840 863 871 885 888 899 910 917 956 971 991 1003 1010 1034 1039 1044 1055 1058 1103 1127 1141 1184 1190 1208 1245 1246 1273 1298 1299 1337 1338 1353 1364 1374 1383 1403 1407 1425 1438 1445 1449 1455 1613 2909 2915 2943 2955 2956 2997 3006 3016 3056 3058 3087 3106 3128 3140 3148 3157", "to_the_nearest_spectators_Å": ["H17–O(l) 2.42", "H28–O(l) 2.47", "H8–O(l) 2.57"], "structure_Å": "Ir1 0.00 0.00 4.96; C2 1.85 -3.37 4.06; H3 2.41 -2.43 4.04; H4 2.31 -4.06 3.34; H5 1.94 -3.82 5.06; C6 0.39 -3.13 3.68; H7 -0.16 -4.10 3.66; H8 0.32 -2.74 2.65; C9 -0.38 -2.21 4.58; C10 -0.16 -1.96 5.98; H11 0.63 -2.39 6.58; C12 -1.19 -1.07 6.46; H13 -1.31 -0.72 7.48; C14 -2.04 -0.75 5.35; H15 -2.91 -0.10 5.37; C16 -1.51 -1.42 4.19; H17 -1.93 -1.36 3.18; C18 1.81 0.71 4.01; H19 2.54 0.02 3.58; C20 1.82 1.05 5.40; H21 2.55 0.61 6.08; C22 0.72 1.87 5.84; H23 0.60 2.00 6.92; C24 0.25 3.00 4.94; H25 -0.66 3.45 5.35; H26 1.01 3.80 4.89; C27 -0.03 2.43 3.54; H28 -1.10 2.35 3.28; H29 0.35 3.22 2.73; C30 0.68 1.16 3.26; H31 0.53 0.71 2.27; O32 0.87 4.33 1.85; Ir(s) 0.72 4.18 0.03; O(l) -3.35 -1.29 1.24; O(l) -1.89 1.14 1.29; O(l) 1.98 -1.35 1.27"}}, "notes": ["Ir(EtCp)(chd)* is bound differently on the clean face (C to 1 Ir), so the two faces' values are of unlike states.", "Some of the clean face's values are from a cell of another width."], "doubts": ["Some of these results are doubtful; see the notes after them."], "notes_on_the_results": {"doubts": ["Ir(EtCp)(chd)* has no bond to the surface, but a Bader charge of +0.50 e in rev-vdW-DF2. The energy of such a transfer of charge depends on the cell's area, and these functionals tend to overstate it.", "In rev-vdW-DF2 1 of 5 starts of Ir(EtCp)(chd)* didn't stay as they were. The lowest of those became IrH(cyclo[CCHCH2CH2CHCH])(EtCp)*, 0.23 eV below the given state, which may be short-lived."]}, "run_times": ["a search for a fragment's layers with the learned potential PET-MAD (179 atoms): 2,130 s on 16 vCPUs (AMD EPYC).", "anneals by molecular dynamics, and relaxations with a learned potential, and not DFT (162 atoms): 146 s on one shared H100.", "relaxations with a learned potential, and not DFT (162 atoms): 1 s on one shared H100.", "rev-vdW-DF2 relaxation of a slab in our DFT code, 4 runs (162 atoms): 179 to 242 s each on 16 vCPUs (AMD EPYC).", "a run of our DFT code that needed more memory, 3 runs (162 to 194 atoms): 199 to 423 s each on 16 vCPUs (AMD EPYC).", "rev-vdW-DF2 single point on a slab in our DFT code, with a search for lower electronic states, 3 runs (162 to 194 atoms): 723 to 1,559 s each on 32 vCPUs (AMD EPYC, Intel Xeon).", "a search for a fragment's poses with the learned potential PET-MAD (181 atoms): 1,815 s on 16 vCPUs (AMD EPYC).", "a search for a step's saddles with the learned potential PET-MAD, 3 runs (182 to 194 atoms): 1,962 to 4,661 s each on 16 vCPUs (AMD EPYC, Intel Xeon).", "a search for a fragment's poses among spectators with the learned potential PET-MAD (193 atoms): 830 s on 16 vCPUs (Intel Xeon).", "rev-vdW-DF2 search for a saddle and its ends in our DFT code, with the learned potential PET-MAD choosing the steps, 3 runs (194 atoms): 3,072 to 6,484 s each on 16 vCPUs (AMD EPYC).", "r²SCAN+rVV10 single point on a slab in our DFT code, with a search for lower electronic states, 2 runs (162 to 194 atoms): 968 to 1,070 s each on 16 vCPUs (AMD EPYC).", "optB88-vdW single point on a slab in our DFT code, with a search for lower electronic states, 2 runs (162 to 194 atoms): 267 to 559 s each on 16 vCPUs (AMD EPYC, Intel Xeon).", "RPBE single point on a slab in our DFT code, with a search for lower electronic states, 2 runs (162 to 194 atoms): 201 to 478 s each on 16 vCPUs (AMD EPYC, Intel Xeon).", "rev-vdW-DF2 single point on a slab in our DFT code, with a search for lower electronic states (162 atoms): 91 s on 16 vCPUs (AMD EPYC).", "rev-vdW-DF2 force constants of an adsorbate by finite differences in our DFT code, 6 runs (194 atoms): 2,307 to 3,721 s each on 16 vCPUs (AMD EPYC, Intel Xeon)."]}